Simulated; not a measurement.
{"formula": "BiScOsO6", "space_group": "P-31c", "property": "electric field gradients and quadrupole couplings", "method": {"name": "r²SCAN", "program": "dft", "known_error": "These runs use the DFT code's usual PAW data, as the ground state did."}, "notes": ["Spin–orbit coupling is left out, which can move the gradients at and beside Bi and Os. In our tests it moved some heavy elements' by next to nothing, and Bi's in Bi₂Se₃ by over half.", "We haven't compared a gradient at Os with measurement, so the known error doesn't cover it.", "The gradients are those of the magnetic state, whose order, uneven filling of the orbitals or slight distortion can give a site a gradient or an asymmetry that the structure's symmetry forbids. Where it makes a site's atoms differ, the largest is given. An NQR line leaves out the hyperfine field of that order, which would split it.", "The gradient at Os depends on how its open d shell is filled, which spin–orbit coupling, left out here, can change. In our tests on four salts of Fe with nearly degenerate d orbitals, the splittings were mostly 1.6 to 3 times too large.", "The remaining notes are on the crystal's structure and ground state.", "Without a U, r²SCAN can turn an insulating oxide or halide with moments into a metal.", "The magnetic orders were compared without spin–orbit coupling, which is strong on Os, and can change which is lowest.", "r²SCAN can give a metal moments that are too large, or that the real one lacks, and can choose the wrong order."], "caution": "Some of these results are doubtful; see the notes after them.", "structure": {"cell": {"a": 5.288, "c": 9.726}, "sites": [["Bi", "2b", 0, 0, 0], ["Sc", "2c", "1/3", "2/3", 0.25], ["Os", "2d", "2/3", "1/3", 0.25], ["O", "12i", 0.0235, 0.3743, 0.639]], "relaxed_in": "r²SCAN", "starting_structure": "a calculated one from the Alexandria database"}, "values": {"sites": {"Bi": {"Vzz_1e21_V_per_m2": -6.54, "asymmetry": 0.0, "Vzz_axis": "along c", "isotope": "209Bi", "quadrupole_coupling_size_MHz": 66.7, "highest_NQR_line_MHz": 11.1}, "Sc": {"Vzz_1e21_V_per_m2": 1.53, "asymmetry": 0.0, "isotope": "45Sc", "quadrupole_coupling_size_MHz": 8.14, "highest_NQR_line_MHz": 1.74}, "Os": {"Vzz_1e21_V_per_m2": -0.25, "asymmetry": 0.0, "isotope": "189Os", "quadrupole_coupling_size_MHz": 5.1, "highest_NQR_line_MHz": 2.55}, "O": {"Vzz_1e21_V_per_m2": 6.06, "asymmetry": 0.46, "isotope": "17O", "quadrupole_coupling_size_MHz": 3.75, "highest_NQR_line_MHz": 1.08}}}, "ground_state": {"method": "r²SCAN", "program": "dft", "energy_above_hull_meV_per_atom": 46, "magnetic_order": "ferromagnetic"}, "notes_on_the_results": {"notes": ["The gradients are for atoms at rest. Vzz is the tensor's principal value of largest size. A coupling is the size of eQVzz/h, for the isotope's tabulated quadrupole moment Q (Stone, IAEA, INDC(NDS)-0833, 2021, and for Bi arXiv:2503.19488).", "By Löwdin's projections in the DFT code, Bi's p orbital along the axis of Vzz holds 0.51 electrons, and the two across it 0.48 each on average. These counts move charge from anions to cations, so they compare only between sites with like neighbours, and to about 0.03 electron. In our tests an imbalance of under 0.2 electron followed the gradient poorly.", "At Sc, Os and O, a coarser mesh of k-points may change the gradient by up to a quarter, or by 0.04 × 10²¹ V/m² where it is small.", "The remaining notes are on the crystal's structure and ground state.", "The Os ions lie on a symmetry axis and, by a rough count from the net moment, may have their d level partly filled. Uniform strains that split it led to no clearly lower state, but no run started from a Jahn–Teller distortion that alternates from ion to ion. So r²SCAN could have missed a gap that needs such a distortion, or an order of the orbitals or charges."]}, "run_times": {"this_property": ["r²SCAN single point with electric field gradients (18 atoms, 1,008 k-points, spin-polarised): 35 s on 16 vCPUs (Intel Xeon).", "r²SCAN single point with electric field gradients on a coarser k-mesh as a check (18 atoms, 500 k-points, spin-polarised): 1.7 min on 4 vCPUs (Intel Xeon).", "r²SCAN single point (18 atoms, 500 k-points, spin-polarised): 41 s on 16 vCPUs (Intel Xeon).", "Together these used 27 vCPU-minutes."]}}